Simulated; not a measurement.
{"formula": "TlHgCl3", "space_group": "Pnma", "property": "infrared spectrum", "method": {"name": "r²SCAN+rVV10, from the harmonic vibrations at Γ and the Born charges, with the response to a field in r²SCAN", "program": "dft", "known_error": "In our tests of r²SCAN on 200 measured infrared and Raman lines of 41 crystals, half of the frequencies were within 1.6% and nine in ten within 7%, soft ones worst, but no intensity was compared with a measurement."}, "notes": ["By symmetry, the optical modes are 10Ag + 5B1g + 10B2g + 5B3g, seen in Raman spectra alone; 9B1u + 4B2u + 9B3u, seen in infrared spectra alone; and 5Au, seen in neither.", "Only a few kinds of bond are examined in naming a mode's motion, so it may also stretch others.", "The lines are at their harmonic, transverse frequencies. Stability away from Γ wasn't calculated. Intensities are areas, averaged over directions and for a mole of the formula as it's written. A relative one has the largest as 100, and is null where symmetry forbids the line. Brackets give the direction of the field that is absorbed. Only the main shares of the kinetic energy are given.", "The values leave out spin–orbit coupling.", "The remaining notes are on the crystal's structure and ground state.", "Without spin–orbit coupling, the gap in r²SCAN+rVV10 of a halide of Tl or Pb is typically about 10% too narrow."], "caution": "Some of these results are doubtful; see the notes after them.", "values": {"infrared_active_lines": 22, "strongest_line_cm-1": 69, "its_intensity_km_per_mol": 189, "total_intensity_km_per_mol": 715, "highest_polar_longitudinal_frequency_cm-1": 285, "lines": [{"frequency_cm-1": 22, "symmetry": "Au", "relative_intensity": null, "raman_active": false, "kinetic_energy": "Hg 68%, Tl 21%"}, {"frequency_cm-1": 25, "symmetry": "B1u (∥ c)", "relative_intensity": 0, "raman_active": false, "kinetic_energy": "Hg 61%, Tl 23%, Cl 16%"}, {"frequency_cm-1": 27, "symmetry": "Ag", "relative_intensity": null, "raman_active": true, "kinetic_energy": "Tl 94%"}, {"frequency_cm-1": 28, "symmetry": "B1g", "relative_intensity": null, "raman_active": true, "kinetic_energy": "Tl 89%"}, {"frequency_cm-1": 30, "symmetry": "Ag", "relative_intensity": null, "raman_active": true, "kinetic_energy": "Hg 55%, Tl 39%"}, {"frequency_cm-1": 32, "symmetry": "B3g", "relative_intensity": null, "raman_active": true, "kinetic_energy": "Tl 78%, Hg 21%"}, {"frequency_cm-1": 33, "symmetry": "B2u (∥ b)", "relative_intensity": 0, "raman_active": false, "kinetic_energy": "Tl 50%, Hg 47%"}, {"frequency_cm-1": 33, "symmetry": "B2g", "relative_intensity": null, "raman_active": true, "kinetic_energy": "Tl 54%, Hg 37%"}, {"frequency_cm-1": 35, "symmetry": "Au", "relative_intensity": null, "raman_active": false, "kinetic_energy": "Tl 78%, Hg 21%"}, {"frequency_cm-1": 36, "symmetry": "B3u (∥ a)", "relative_intensity": 2, "raman_active": false, "kinetic_energy": "Tl 79%, Hg 16%"}, {"frequency_cm-1": 37, "symmetry": "B1g", "relative_intensity": null, "raman_active": true, "kinetic_energy": "Hg 91%"}, {"frequency_cm-1": 37, "symmetry": "B3g", "relative_intensity": null, "raman_active": true, "kinetic_energy": "Hg 77%, Tl 22%"}, {"frequency_cm-1": 45, "symmetry": "B3u (∥ a)", "relative_intensity": 7, "raman_active": false, "kinetic_energy": "Tl 55%, Hg 26%, Cl 19%"}, {"frequency_cm-1": 46, "symmetry": "B2g", "relative_intensity": null, "raman_active": true, "kinetic_energy": "Tl 49%, Hg 47%"}, {"frequency_cm-1": 48, "symmetry": "B3u (∥ a)", "relative_intensity": 3, "raman_active": false, "kinetic_energy": "Hg 63%, Cl 22%, Tl 15%"}, {"frequency_cm-1": 53, "symmetry": "B1u (∥ c)", "relative_intensity": 7, "raman_active": false, "kinetic_energy": "Tl 52%, Hg 27%, Cl 22%"}, {"frequency_cm-1": 53, "symmetry": "B1u (∥ c)", "relative_intensity": 3, "raman_active": false, "kinetic_energy": "Tl 77%, Hg 15%"}, {"frequency_cm-1": 55, "symmetry": "Ag", "relative_intensity": null, "raman_active": true, "kinetic_energy": "Hg 42%, Tl 42%, Cl 16%"}, {"frequency_cm-1": 61, "symmetry": "B2g", "relative_intensity": null, "raman_active": true, "kinetic_energy": "Tl 79%"}, {"frequency_cm-1": 69, "symmetry": "B2u (∥ b)", "relative_intensity": 100, "raman_active": false, "kinetic_energy": "Cl 81%"}, {"frequency_cm-1": 71, "symmetry": "Ag", "relative_intensity": null, "raman_active": true, "kinetic_energy": "Hg 68%, Tl 18%"}, {"frequency_cm-1": 72, "symmetry": "B2g", "relative_intensity": null, "raman_active": true, "kinetic_energy": "Hg 70%, Cl 15%"}, {"frequency_cm-1": 80, "symmetry": "Au", "relative_intensity": null, "raman_active": false, "kinetic_energy": "Cl 91%"}, {"frequency_cm-1": 81, "symmetry": "B3u (∥ a)", "relative_intensity": 85, "raman_active": false, "kinetic_energy": "Cl 71%, Hg 27%"}, {"frequency_cm-1": 85, "symmetry": "Ag", "relative_intensity": null, "raman_active": true, "kinetic_energy": "Cl 96%"}, {"frequency_cm-1": 87, "symmetry": "B1u (∥ c)", "relative_intensity": 12, "raman_active": false, "kinetic_energy": "Cl 81%"}, {"frequency_cm-1": 87, "symmetry": "B1g", "relative_intensity": null, "raman_active": true, "kinetic_energy": "Cl 96%"}, {"frequency_cm-1": 88, "symmetry": "B1u (∥ c)", "relative_intensity": 27, "raman_active": false, "kinetic_energy": "Cl 84%, Hg 16%"}, {"frequency_cm-1": 96, "symmetry": "B2g", "relative_intensity": null, "raman_active": true, "kinetic_energy": "Cl 96%"}, {"frequency_cm-1": 97, "symmetry": "B3g", "relative_intensity": null, "raman_active": true, "kinetic_energy": "Cl 100%"}, {"frequency_cm-1": 98, "symmetry": "Au", "relative_intensity": null, "raman_active": false, "kinetic_energy": "Cl 100%"}, {"frequency_cm-1": 98, "symmetry": "B2u (∥ b)", "relative_intensity": 1, "raman_active": false, "kinetic_energy": "Cl 97%"}, {"frequency_cm-1": 99, "symmetry": "B3u (∥ a)", "relative_intensity": 1, "raman_active": false, "kinetic_energy": "Cl 92%"}, {"frequency_cm-1": 111, "symmetry": "Ag", "relative_intensity": null, "raman_active": true, "kinetic_energy": "Cl 96%"}, {"frequency_cm-1": 115, "symmetry": "B3g", "relative_intensity": null, "raman_active": true, "kinetic_energy": "Cl 100%"}, {"frequency_cm-1": 116, "symmetry": "B2g", "relative_intensity": null, "raman_active": true, "kinetic_energy": "Cl 96%"}, {"frequency_cm-1": 118, "symmetry": "Ag", "relative_intensity": null, "raman_active": true, "kinetic_energy": "Cl 93%"}, {"frequency_cm-1": 118, "symmetry": "B1g", "relative_intensity": null, "raman_active": true, "kinetic_energy": "Cl 100%"}, {"frequency_cm-1": 129, "symmetry": "B3u (∥ a)", "relative_intensity": 0, "raman_active": false, "kinetic_energy": "Cl 99%"}, {"frequency_cm-1": 137, "symmetry": "B1u (∥ c)", "relative_intensity": 14, "raman_active": false, "kinetic_energy": "Cl 92%"}, {"frequency_cm-1": 140, "symmetry": "B2g", "relative_intensity": null, "raman_active": true, "kinetic_energy": "Cl 99%"}, {"frequency_cm-1": 144, "symmetry": "Au", "relative_intensity": null, "raman_active": false, "kinetic_energy": "Cl 97%", "motion": "stretches Hg–Cl"}, {"frequency_cm-1": 145, "symmetry": "B2u (∥ b)", "relative_intensity": 34, "raman_active": false, "kinetic_energy": "Cl 98%", "motion": "stretches Hg–Cl"}, {"frequency_cm-1": 147, "symmetry": "B3u (∥ a)", "relative_intensity": 9, "raman_active": false, "kinetic_energy": "Cl 93%"}, {"frequency_cm-1": 152, "symmetry": "B1u (∥ c)", "relative_intensity": 7, "raman_active": false, "kinetic_energy": "Cl 99%"}, {"frequency_cm-1": 159, "symmetry": "Ag", "relative_intensity": null, "raman_active": true, "kinetic_energy": "Cl 94%", "motion": "stretches Hg–Cl"}, {"frequency_cm-1": 168, "symmetry": "B2g", "relative_intensity": null, "raman_active": true, "kinetic_energy": "Cl 93%", "motion": "stretches Hg–Cl"}, {"frequency_cm-1": 168, "symmetry": "B1g", "relative_intensity": null, "raman_active": true, "kinetic_energy": "Cl 98%", "motion": "stretches Hg–Cl"}, {"frequency_cm-1": 169, "symmetry": "B3g", "relative_intensity": null, "raman_active": true, "kinetic_energy": "Cl 98%", "motion": "stretches Hg–Cl"}, {"frequency_cm-1": 236, "symmetry": "B2g", "relative_intensity": null, "raman_active": true, "kinetic_energy": "Cl 99%", "motion": "stretches Hg–Cl"}, {"frequency_cm-1": 236, "symmetry": "Ag", "relative_intensity": null, "raman_active": true, "kinetic_energy": "Cl 100%", "motion": "stretches Hg–Cl"}, {"frequency_cm-1": 242, "symmetry": "B3u (∥ a)", "relative_intensity": 0, "raman_active": false, "kinetic_energy": "Cl 100%", "motion": "stretches Hg–Cl"}, {"frequency_cm-1": 245, "symmetry": "B1u (∥ c)", "relative_intensity": 5, "raman_active": false, "kinetic_energy": "Cl 98%", "motion": "stretches Hg–Cl"}, {"frequency_cm-1": 266, "symmetry": "B1u (∥ c)", "relative_intensity": 52, "raman_active": false, "kinetic_energy": "Cl 79%, Hg 21%", "motion": "stretches Hg–Cl"}, {"frequency_cm-1": 279, "symmetry": "Ag", "relative_intensity": null, "raman_active": true, "kinetic_energy": "Cl 81%, Hg 19%", "motion": "stretches Hg–Cl"}, {"frequency_cm-1": 281, "symmetry": "B3u (∥ a)", "relative_intensity": 9, "raman_active": false, "kinetic_energy": "Cl 78%, Hg 22%", "motion": "stretches Hg–Cl"}, {"frequency_cm-1": 285, "symmetry": "B2g", "relative_intensity": null, "raman_active": true, "kinetic_energy": "Cl 82%, Hg 18%", "motion": "stretches Hg–Cl"}]}, "structure": {"cell": {"a": 8.911, "b": 4.275, "c": 14.072}, "sites": [["Tl", "4c", 0.0601, 0.25, 0.1704], ["Hg", "4c", 0.3268, 0.25, 0.95], ["Cl", "4c", 0.2201, 0.25, 0.7909], ["Cl", "4c", 0.3441, 0.25, 0.5134], ["Cl", "4c", 0.4594, 0.25, 0.1044]], "relaxed_in": "r²SCAN+rVV10", "starting_structure": "a calculated one from the Materials Project"}, "ground_state": {"method": "r²SCAN+rVV10", "program": "dft", "energy_above_hull_meV_per_atom": 0, "magnetic_order": "none"}, "notes_on_the_results": {"notes": ["The second strongest line, at 81 cm⁻¹, is 85% as strong as the strongest, so a small error could make them change places.", "The Born charges, as means over directions and each element's atoms, are 1.94 for Tl, 2.51 for Hg and −1.48 for Cl. A line's dipole needn't follow from the mean Born charges, since their principal values run from −2.12 to −1.17 for Cl."]}, "run_times": {"this_property": ["r²SCAN+rVV10 finite-difference Γ-point phonons with their ground state (20 atoms, 36 k-points): 2.0 min on 16 vCPUs (AMD EPYC).", "r²SCAN DFPT permittivity and Born charges with their ground state (20 atoms, 36 k-points, further k-points of its own for the field's response): 20 s on 16 vCPUs (AMD EPYC).", "Together these used 37 vCPU-minutes."]}}